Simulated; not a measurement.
{"series": "N as an interstitial at the interfaces of IrAl (CsCl type)", "what_changes": "the other material or the faces that meet", "about": "These values are gathered from the members' own records, and the series may have further members that aren't given here. A pair of members is compared in the methods that have both. The methods disagree on it if two put it in opposite orders, each by more than any stated margin, and it's otherwise too close to tell if one is within that margin. Signs are counted likewise. A percentage is null where the mean size is within the margin. Agreement between methods doesn't show that they're right.", "quantities": [{"quantity": "segregation energy, in eV: the guest's lowest form at the interface less its lowest in the bulk, so negative where it's bound", "methods_and_checks": ["r²SCAN relaxations, from a learned potential's search, with the other methods as single points on those structures, scaled to their own lattices. They're at 0 K, with one guest in a small periodic cell. A guest is kept to its named sort of site, in the bulk too, though it may prefer another. In our tests on 6 cases at interfaces, twice the area moved the lowest segregation energy by 0.04 eV on average (8% of the mean size, and at most 0.11 eV), and the change in the work of separation by 0.07 eV on average (8% of the mean size, and at most 0.18 eV). Harder searches on other potentials found a form over 0.05 eV lower, in the bulk or at the interface, in none of 20 random cases, and on the faces in 4 of 20. None of those tests had a compound wire or SiO2. An added guest in a conducting compound has many forms. The perfect crystal's energy, from which a segregation energy counts, is corrected to a cell of 432 sites, by r²SCAN's change there, in every method. Too few measurements could be compared to pass or fail our segregation energies at interfaces. Against the only one, a loosely measured enthalpy at Al's interface with Al₂O₃, r²SCAN bound the guest too weakly, by 57% of the measured size."], "members": [{"member": "coincidence interface of IrAl(110) with Ta-terminated WC-type TaN(0001)", "r²SCAN": -3.69, "PBEsol": -3.46, "RPBE": -3.22}, {"member": "metastable form of the coincidence interface of IrAl(110) with O-terminated α-quartz SiO2(0001)", "note": "The clean interface is only metastable. In r²SCAN, at the interface, the cell without the guest is magnetic, which may be an artefact.", "r²SCAN": -3.51, "PBEsol": -3.35, "RPBE": -3.13}, {"member": "coincidence interface of IrAl(110) with O-terminated α-quartz SiO2(0001)", "note": "In r²SCAN, at the interface, the cell without the guest is magnetic, which may be an artefact.", "r²SCAN": -3.55, "PBEsol": -3.2, "RPBE": -3.04}], "agreement": {"margin": 0.05, "all methods": {"on_each_member's_sign": {"agree": 3, "disagree": 0}, "on_each_pair's_order": {"agree": 2, "disagree": 0, "too_close_to_tell": 1}}, "PBEsol against r²SCAN": {"on_each_member's_sign": {"agree": 3, "disagree": 0}, "on_each_pair's_order": {"agree": 2, "disagree": 0, "too_close_to_tell": 1}, "mean_difference": 0.247, "mean_absolute_difference_as_percent_of_the_mean_size": 6.9, "mean_absolute_difference_in_changes_between_members_as_percent_of_their_mean_size": 105.6}, "RPBE against r²SCAN": {"on_each_member's_sign": {"agree": 3, "disagree": 0}, "on_each_pair's_order": {"agree": 2, "disagree": 0, "too_close_to_tell": 1}, "mean_difference": 0.453, "mean_absolute_difference_as_percent_of_the_mean_size": 12.7, "mean_absolute_difference_in_changes_between_members_as_percent_of_their_mean_size": 72.2}}}, {"quantity": "change in the ideal work of separation, in eV for each guest, when the interface is parted into two free faces, with the guest on the face of the wire", "methods_and_checks": ["r²SCAN relaxations, from a learned potential's search, with the other methods as single points on those structures, scaled to their own lattices. They're at 0 K, with one guest in a small periodic cell. A guest is kept to its named sort of site, in the bulk too, though it may prefer another. In our tests on 6 cases at interfaces, twice the area moved the lowest segregation energy by 0.04 eV on average (8% of the mean size, and at most 0.11 eV), and the change in the work of separation by 0.07 eV on average (8% of the mean size, and at most 0.18 eV). Harder searches on other potentials found a form over 0.05 eV lower, in the bulk or at the interface, in none of 20 random cases, and on the faces in 4 of 20. None of those tests had a compound wire or SiO2. An added guest in a conducting compound has many forms. This sort missed its lab check, of the sign of a guest's effect on adhesion. With the guest in the lowest form that counted on either face, r²SCAN (in some cases r²SCAN+rVV10) had the right sign in 12 of 13 cases where it lowers a measured adhesion, and in 6 of 11 where it raises one (3 of 11 before we found values on oxides' faces unsound, and stopped counting them). With the guest kept on the wire's face those were 9 of 13 and 9 of 11. Most of the measurements are loose, and a bare face can be far more reactive than a real one."], "members": [{"member": "coincidence interface of IrAl(110) with Ta-terminated WC-type TaN(0001)", "note": "In r²SCAN, on the faces, the cell without the guest is magnetic, which may be an artefact. The clean IrAl parts more easily within itself, so this isn't where the joint would break, and its own atoms may also gain by staying on the other face.", "r²SCAN": 0.82, "PBEsol": 0.91, "RPBE": 0.74}, {"member": "metastable form of the coincidence interface of IrAl(110) with O-terminated α-quartz SiO2(0001)", "note": "The clean interface is only metastable. In r²SCAN, at the interface, the cell without the guest is magnetic, which may be an artefact. In r²SCAN, on the faces, the cell without the guest is magnetic, which may be an artefact. The clean IrAl parts more easily within itself, so this isn't where the joint would break, and its own atoms may also gain by staying on the other face. So its faces are metastable, and the value of a guest that disturbs them is unsure by up to about 3.0 eV. The bare oxygen-rich face is far more reactive than a real one, and the lowest way of pairing its oxygens wasn't searched for.", "r²SCAN": -0.63, "PBEsol": -0.35, "RPBE": -0.6}, {"member": "coincidence interface of IrAl(110) with O-terminated α-quartz SiO2(0001)", "note": "In r²SCAN, at the interface, the cell without the guest is magnetic, which may be an artefact. The clean IrAl parts more easily within itself, so this isn't where the joint would break, and its own atoms may also gain by staying on the other face. So its faces are metastable, and the value of a guest that disturbs them is unsure by up to about 1.8 eV. The bare oxygen-rich face is far more reactive than a real one, and the lowest way of pairing its oxygens wasn't searched for.", "r²SCAN": -0.82, "PBEsol": -0.72, "RPBE": -0.92}], "agreement": {"margin": 0.05, "all methods": {"on_each_member's_sign": {"agree": 3, "disagree": 0}, "on_each_pair's_order": {"agree": 3, "disagree": 0}}, "PBEsol against r²SCAN": {"on_each_member's_sign": {"agree": 3, "disagree": 0}, "on_each_pair's_order": {"agree": 3, "disagree": 0}, "mean_difference": 0.157, "mean_absolute_difference_as_percent_of_the_mean_size": 20.7, "mean_absolute_difference_in_changes_between_members_as_percent_of_their_mean_size": 11.6}, "RPBE against r²SCAN": {"on_each_member's_sign": {"agree": 3, "disagree": 0}, "on_each_pair's_order": {"agree": 3, "disagree": 0}, "mean_difference": -0.05, "mean_absolute_difference_as_percent_of_the_mean_size": 9.3, "mean_absolute_difference_in_changes_between_members_as_percent_of_their_mean_size": 7.9}}}]}